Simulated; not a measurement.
{"what": "the O 1s and Si 2p XPS lines at a defect", "defect": "a dangling bond on Si, backed by three O", "passivant": "OH", "place": "4.3 Å into the amorphous SiO₂ from interface 2, strained Si₀.₇₅Ge₀.₂₅(110) under SiO₂", "stack": "SiO₂ on strained Si₀.₇₅Ge₀.₂₅(110)", "series": ["XPS lines: one dangling bond's passivants (at H127, a dangling bond on Si, backed by three O) in a stack of SiO₂ on strained Si₀.₇₅Ge₀.₂₅(110), by the passivant", "XPS lines: OH, at the dangling bond that H127 leaves in a stack of SiO₂ on Si(110), and in stacks of the same bonding, by the channel's share of Ge"], "model": "The clean cell has 231 atoms and is 10.9 × 11.5 Å in the plane. It repeats 19 Å of Si₀.₇₅Ge₀.₂₅ and 12 Å of amorphous SiO₂, with no vacuum. In the plane the Si₀.₇₅Ge₀.₂₅ has r²SCAN's lattice constant of Si (a = 5.444 Å). The alloy has its share of Ge in each plane, at random, but its atoms that bond to the film's anions are all Si, and so are those that bear H. Its band edges are those of a 16-atom cell, which in r²SCAN lay within 0.06 eV (about 10% of the gap) of the mean of six random 64-atom ones. The film is one small, fully bonded network of about 2.3 g/cm³, which stands in for the glass. The channel's atoms with one, two and three bonds to O number 10, 1 and 0 at interface 1, and 10, 0 and 0 at interface 2. The cell has the bonds of a model of SiO₂ on Si(110). That is one of 48 networks that were annealed by switching bonds under a model of springs, with six H atoms on chosen sorts of site. The learned potential PET-MAD relaxed the lowest, and r²SCAN chose among eight for a low energy, a clean gap, a small field in the channel and a usual density. The cell was aged until 47 anneals and pushes with PET-MAD proposed nothing that r²SCAN put 0.01 eV lower. r²SCAN then relaxed its atoms and its period. A real interface has many local structures, and this is only one.", "method": "XPS binding energies by ΔSCF in VASP 6.6.1, with plane waves to 420 eV and PAW potentials, in the screened hybrid HSE06, the meta-GGA r²SCAN and the GGA PBEsol, each self-consistent. A binding energy is the total energy with one core electron taken from one atom, less the ground state's, with the atoms held. The valence electrons relax about the hole. The hole is spherical and has no spin, and the other core electrons are frozen, so there are no multiplets, spin–orbit splittings, satellites or widths. The structures were relaxed beforehand in our DFT code's HSE06. The runs have the one k-point (¼, ¼, ¼). The electron leaves the cell, and the hole's periodic images are removed by this study's own solution of Komsa and Pasquarello's model, with the layers' calculated optical permittivities. That leaves a lone hole at its nearest interface, with the thick layer on each side going on for ever, and with any layer of under 8.5 Å between them as it is. No layer has free carriers. The defect has the lowest form that a search found near its site, from starts that were built by rule or proposed by learned potentials. It's named as it was built, and its bonds show what it became. Only a few of the added and near atoms have a hole. Most near ones were picked for a bond to an added atom or for the largest change of their potential in our DFT code, so they aren't typical. Each charge has the spin that a search for lower electronic states found in our DFT code, and keeps it with the hole. Of the charges that stayed at the defect, those given are up to three that HSE06 has lowest as the Fermi level crosses the gap of Si₀.₇₅Ge₀.₂₅, with the one at its top, and the neutral one of a bare O vacancy. None under −4 was tried, and those over +4 only for some impurities and added protons. The defect's own images are removed by that model too, with static permittivities, and its cell is lined up with the clean stack at the far atoms. The PAW files are Ge_d_GW, H, O and Si_GW. VASP's warning from BRMIX comes once, as a charged cell's run starts from neutral atoms' densities, and is harmless there. Where mixing didn't settle, a run went on by direct minimisation, and any error from FEXCP is that first try's.", "known_errors": "Against measurements, this study's HSE06 values (r²SCAN's at metals) were off on average by 0.32 eV (28.4%) in 55 shifts of atoms at interfaces or defects (with the right sign in 50 of the 51 of 0.3 eV or more), 0.33 eV (12.1%) in 16 shifts between layers (with the right sign in 16 of the 16 of 0.3 eV or more) and 0.42 eV (42% of a typical shift of 1 eV) in 38 lines counted from another element's or from a metal's Fermi level. Our marks are 25% with nine right signs in ten for each of the first two groups, and 0.5 eV for the third. By those, the first misses. Without GeO₂'s values, whose miss led us to change Ge's PAW file, the first group was 0.29 eV (26.6%) off, and the first misses. 49 more measured values have no calculated one. A measured peak's assignment to a bonding is itself often inferred, and some were measured on another shell, as Ga's and Ge's 3d. Of the shifts in the first two groups, O's 12 were 0.50 eV (32.1%) off; Si's 36 were 0.20 eV (10.8%) off. As a test of the frozen core, HSE06's shifts between gas molecules were set against all-electron ΔSCF in PySCF: O 1s was, on average over 15 shifts, 0.02 eV (1%) off; Si 2p was, on average over 5 shifts, 0.26 eV (12%) too large. In r²SCAN, a cell of twice the area moved six shifts in three clean stacks by up to 0.04 eV (4% of a shift of 1 eV), and a 4 × 4 mesh of k-points by up to 0.01. A shift between two layers includes this model's interface dipole. Its error can only be judged from the band offsets, which have the functional's own error too. Over this study's defects the size checks average 0.02, 0.03 and 0.07 eV at charges 0, ±1 and ±2 (about 9, 3 and 6% of the initial-state changes), though far-reaching forms have none. At ±3 and ±4, where few have one, the correction for the defect's images averages 0.4 eV (25%). No higher charge has one, so those are the least sure. ", "conventions": "A shift is positive where the binding energy is higher, and counts from a layer's mean line in the clean stack: O 1s from that of the amorphous SiO₂ and Si 2p from that of the Si₀.₇₅Ge₀.₂₅. A mean line is that of the layer's regular inner atoms, with their mean initial state and the mean screening of up to three of them. A shift's initial-state part is that of the core's Kohn–Sham level in the ground state, and its final-state part is the rest, which comes from how the hole is screened. Each binding energy is calculated as a difference from the same line in a gas, and put on an absolute scale by the measured O 1s at 539.9 eV in H₂O (as given in Huang, J. Chem. Theory Comput., 20, 7990, 2024) and Si 2p at 107.3 eV in SiH₄ (as given in Ozaki, arXiv:1607.05544, 2016). A shift uses no measured value. The valence edge of Si₀.₇₅Ge₀.₂₅ is its bulk's, at the layer's middle in the clean stack, in each functional's own bands, and a crystal's includes spin–orbit coupling. Its distance from this cell's last filled level is our DFT code's, with r²SCAN's for PBEsol. A measurement from the Fermi level is higher by that level's height over the edge. An IAO charge is an atom's charge in our DFT code's intrinsic atomic orbitals, in HSE06, without the hole. Atoms keep their numbers in the clean stack. A depth counts from the plane that divides two layers, which an interface's own atoms can lie on either side of. Both interfaces are strained Si₀.₇₅Ge₀.₂₅(110) under SiO₂. Added atoms follow the last. A change is an atom's binding energy with the defect, less its own in the clean stack. Places in Å count from the defect's centre, with z across the layers.", "mean_lines_of_the_clean_stack": [{"line": "Si 2p", "layer": "Si₀.₇₅Ge₀.₂₅", "inner_atoms": 54, "of_which_a_hole_counts_in_the_mean": 1, "shift_eV": "the zero", "Si 2p binding energy from the valence edge of Si₀.₇₅Ge₀.₂₅, eV": {"HSE06": 99.41, "r²SCAN": 99.53, "PBEsol": 99.83}, "standard_deviation_of_their_initial_state_shifts_in_PBEsol_eV": 0.06, "slope_of_the_layer's_initial_state_shifts_along_z_in_PBEsol_eV_per_nm": 0.01, "part of the line that is screening by the other layers, in the continuum model, eV": 0.02}, {"line": "Si 2p", "layer": "amorphous SiO₂", "inner_atoms": 17, "of_which_a_hole_counts_in_the_mean": 3, "shift_eV": {"HSE06": 3.91, "r²SCAN": 4.02, "PBEsol": 3.64}, "Si 2p binding energy from the valence edge of Si₀.₇₅Ge₀.₂₅, eV": {"HSE06": 103.31, "r²SCAN": 103.55, "PBEsol": 103.47}, "standard_deviation_of_their_initial_state_shifts_in_PBEsol_eV": 0.13, "slope_of_the_layer's_initial_state_shifts_along_z_in_PBEsol_eV_per_nm": 0.03, "part of the line that is screening by the other layers, in the continuum model, eV": -0.26}, {"line": "O 1s", "layer": "amorphous SiO₂", "inner_atoms": 34, "of_which_a_hole_counts_in_the_mean": 3, "shift_eV": "the zero", "O 1s binding energy from the valence edge of Si₀.₇₅Ge₀.₂₅, eV": {"HSE06": 532.33, "r²SCAN": 532.63, "PBEsol": 532.78}, "standard_deviation_of_their_initial_state_shifts_in_PBEsol_eV": 0.12, "slope_of_the_layer's_initial_state_shifts_along_z_in_PBEsol_eV_per_nm": 0.03, "part of the line that is screening by the other layers, in the continuum model, eV": -0.22}], "the_same_atoms_in_the_clean_stack": [{"atom": "Si126", "place": "4.3 Å into the amorphous SiO₂ from interface 2", "bonds_angstrom": {"H127": 1.462, "O208": 1.597, "O172": 1.614, "O204": 1.63}, "iao_charge": 1.58, "Si 2p shift, eV": {"HSE06": 3.11, "r²SCAN": 3.22, "PBEsol": 2.89}, "parts_of_PBEsol's_shift_eV": {"initial_state": 0.61, "final_state": 2.28}}, {"atom": "O164", "place": "3.6 Å into the amorphous SiO₂ from interface 2", "bonds_angstrom": {"Si145": 1.621, "Si149": 1.624}, "bond_angles_degrees": [124], "iao_charge": -0.92, "O 1s shift, eV": {"HSE06": -0.22, "r²SCAN": -0.24, "PBEsol": -0.22}, "parts_of_PBEsol's_shift_eV": {"initial_state": -0.06, "final_state": -0.16}}], "with_the_defect": [{"charge": "0", "net_spin_moment_mu_B": 0, "Fermi levels at which our DFT code's HSE06 has it lowest of the charges that stayed at the defect, in eV over the valence edge of Si₀.₇₅Ge₀.₂₅ where that layer comes nearest, in a gap of 0.9 eV": [0.0, 0.9], "place": "4.5 Å into the amorphous SiO₂ from interface 2", "new_bonds_angstrom": {"Si126–O232": 1.6, "O232–H233": 0.97}, "atoms_with_a_hole": [{"atom": "O232", "which": "added", "place": "4.8 Å into the amorphous SiO₂ from interface 2", "bonds_angstrom": {"H233": 0.966, "Si126": 1.601}, "bond_angles_degrees": [120], "iao_charge": -0.86, "O 1s shift, eV": {"HSE06": -0.38, "r²SCAN": -0.38, "PBEsol": -0.42}, "parts_of_PBEsol's_shift_eV": {"initial_state": -0.69, "final_state": 0.27}}, {"atom": "Si126", "which": "bonded to the added O", "place": "4.3 Å into the amorphous SiO₂ from interface 2", "bonds_angstrom": {"O208": 1.593, "O232": 1.601, "O172": 1.614, "O204": 1.628}, "iao_charge": 1.84, "Si 2p shift, eV": {"HSE06": 3.37, "r²SCAN": 3.48, "PBEsol": 3.11}, "parts_of_PBEsol's_shift_eV": {"initial_state": 0.73, "final_state": 2.38}, "change_eV": {"HSE06": 0.26, "r²SCAN": 0.26, "PBEsol": 0.22}, "parts_of_PBEsol's_change_eV": {"initial_state": 0.13, "final_state": 0.09}}, {"atom": "O164", "which": "2.7 Å from the defect's centre", "place": "3.6 Å into the amorphous SiO₂ from interface 2", "bonds_angstrom": {"Si145": 1.635, "Si149": 1.639}, "bond_angles_degrees": [123], "iao_charge": -0.91, "O 1s shift, eV": {"HSE06": 0.13, "r²SCAN": 0.12, "PBEsol": 0.14}, "parts_of_PBEsol's_shift_eV": {"initial_state": 0.37, "final_state": -0.23}, "change_eV": {"HSE06": 0.35, "r²SCAN": 0.36, "PBEsol": 0.36}, "parts_of_PBEsol's_change_eV": {"initial_state": 0.43, "final_state": -0.07}}], "near_atoms_angstrom": {"O232": [-0.22, 0.26, -0.32], "H233": [0.28, 0.98, 0.08], "Si126": [-0.06, -1.23, 0.24], "O172": [0.66, -1.25, 1.68], "O204": [0.75, -2.19, -0.8], "O208": [-1.5, -1.89, 0.43], "O164": [1.28, 2.24, 0.9], "O194": [0.16, -1.0, -3.02], "Si139": [0.39, -2.42, -2.35], "Si143": [2.1, -1.31, 2.35], "O218": [-0.9, 2.3, 2.36], "O212": [3.03, -0.09, 1.82], "O206": [-1.52, 2.72, -1.72], "Si145": [0.62, 2.81, 2.28], "O190": [2.17, 0.68, -2.97], "Si132": [0.83, 0.25, -3.75], "Si149": [2.62, 2.88, 0.2], "O201": [3.25, 1.96, -0.97], "Si147": [-2.76, -2.86, 0.52], "O180": [-0.25, 1.43, -3.74], "O210": [-1.01, -3.24, -2.5]}, "PBEsol's initial-state changes of the near atoms' lines, with no hole, eV": {"Si126 2p": 0.13, "O172 1s": -0.05, "O204 1s": -0.11, "O208 1s": -0.12, "O164 1s": 0.43, "O194 1s": -0.16, "Si139 2p": -0.11, "Si143 2p": -0.01, "O218 1s": 0.1, "O212 1s": 0.03, "O206 1s": -0.09, "Si145 2p": 0.17, "O190 1s": -0.04, "Si132 2p": -0.08, "Si149 2p": 0.17, "O201 1s": 0.09, "Si147 2p": -0.06, "O180 1s": -0.08, "O210 1s": -0.06}}], "agreement_of_the_functionals_on_the_changes": {"margin": 0.1, "all methods": {"on_each_atom's_sign": {"agree": 2, "disagree": 0}, "on_each_pair's_order": {"agree": 0, "disagree": 0, "too_close_to_tell": 1}}, "r²SCAN against HSE06": {"on_each_atom's_sign": {"agree": 2, "disagree": 0}, "on_each_pair's_order": {"agree": 0, "disagree": 0, "too_close_to_tell": 1}, "mean_difference": 0.005, "mean_absolute_difference_as_percent_of_the_mean_size": 1.6, "mean_absolute_difference_in_changes_between_atoms_as_percent_of_their_mean_size": null}, "PBEsol against HSE06": {"on_each_atom's_sign": {"agree": 2, "disagree": 0}, "on_each_pair's_order": {"agree": 0, "disagree": 0, "too_close_to_tell": 1}, "mean_difference": -0.015, "mean_absolute_difference_as_percent_of_the_mean_size": 8.2, "mean_absolute_difference_in_changes_between_atoms_as_percent_of_their_mean_size": null}}, "median minutes for one hole on 32 CPUs, with each functional starting from the last one's orbitals": {"PBEsol": 4.0, "r²SCAN": 5.4, "HSE06": 23.9}, "run_times": ["single points of the ground state in VASP, in PBEsol, then r²SCAN, then HSE06, 2 runs (231 to 232 atoms): 2,427 to 2,572 s each on 32 vCPUs (AMD EPYC).", "single points with a core hole in VASP, in PBEsol, then r²SCAN, then HSE06, 12 runs (231 to 232 atoms): 1,481 to 3,542 s each on 32 vCPUs (AMD EPYC, Intel Xeon)."]}